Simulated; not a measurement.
{"formula": "KAg2MnBr8", "space_group": "P-1", "property": "one free layer's structure and bands, and the energy to peel it off the crystal", "method": {"name": "r²SCAN+U+rVV10 (U = 1.7 eV on Mn), with HSE06 for the gap that is marked so", "program": "dft", "known_error": "Layers with moments or a Hubbard U are all but untested against measurement, and in our tests of r²SCAN+rVV10 on others its exfoliation energies lay within the wide scatter of measurements for three crystals and 35% under the one measurement for a fourth, the gaps of 11 monolayers were on average a fifth narrower than tunnelling spectra give on a substrate (which itself narrows them), and the ionisation energies of three dichalcogenides were within 0.15 eV of the usual values on a substrate, so that with the narrow gaps their affinities came out 0.4 to 0.6 eV too large, while wide-gap BN's ionisation energy was 1.5 eV too small. Those tests were all without HSE06."}, "notes": ["Here k is in the reciprocal vectors of the layer's cell.", "The layer's gap and levels depend on the Hubbard U, and on the program: in our tests on three such layers, two programs' gaps differed by 0.03 to 0.5 eV.", "The layer's values leave out spin–orbit coupling.", "The free layer keeps the order of spins that it has within the crystal, and no other was tried.", "The shortest contact between the crystal's layers is Br–Br.", "The layer was relaxed with about 14 Å of vacuum between its images, keeping its symmetry, and wasn't tested for distortions or unstable vibrations. Its cell is converged to about 0.3% by its stress, with any steps made between relaxations in fixed cells.", "The space group and the ground state are the bulk crystal's, as are the sizes of the errors in the later notes, though their warnings about the method hold for the layer too.", "The remaining notes are on the crystal's structure and ground state.", "r²SCAN+U+rVV10 can choose the wrong magnetic order, or give one to a crystal that really has none."], "caution": "Some of these results are doubtful; see the notes after them.", "structure": {"free_layer": {"layer_group_in_its_standard_setting": "p-1", "cell": {"a": 6.71, "b": 8.768, "gamma": 89.9}, "columns": ["element", "x", "y", "height_Å", "moment_within_its_sphere_μB"], "atoms": [["K", 0.0, 0.0, 0.0, 0.0], ["Ag", 0.5273, 0.7316, -0.088, -0.14], ["Ag", 0.4727, 0.2685, 0.088, -0.14], ["Mn", 0.0, 0.5, 0.0, 4.52], ["Br", 0.3913, 0.9267, -1.684, -0.09], ["Br", 0.3029, 0.4447, -1.609, -0.02], ["Br", 0.8326, 0.7077, -1.599, -0.03], ["Br", 0.785, 0.2834, -1.349, -0.05], ["Br", 0.215, 0.7166, 1.349, -0.05], ["Br", 0.1674, 0.2923, 1.599, -0.03], ["Br", 0.6971, 0.5553, 1.609, -0.02], ["Br", 0.6087, 0.0733, 1.684, -0.09]], "relaxed_in": "r²SCAN+U+rVV10 (U = 1.7 eV on Mn)"}, "bulk_crystal": {"cell": {"a": 6.194, "b": 6.786, "c": 8.756, "alpha": 88.78, "beta": 94.33, "gamma": 102.84}, "sites": [["K", "1a", 0, 0, 0], ["Ag", "2i", -0.0314, 0.4659, 0.7264], ["Mn", "1b", 0, 0, 0.5], ["Br", "2i", 0.2142, 0.8194, 0.7341], ["Br", "2i", 0.271, 0.8928, 0.3083], ["Br", "2i", 0.2559, 0.3518, 0.5679], ["Br", "2i", 0.2957, 0.4579, 0.0863]], "relaxed_in": "r²SCAN+U+rVV10 (U = 1.7 eV on Mn)", "starting_structure": "a calculated one from the Alexandria database"}}, "values": {"exfoliation_energy_meV_per_Å2": 14.6, "exfoliation_energy_meV_per_atom": 72, "layer_band_gap_eV": 0.11, "layer_gap_is_direct": null, "layer_least_direct_gap_within_one_spin_eV": 0.18, "layer_least_direct_gap_at": "a point near k = (0.27, 0)", "layer_band_gap_hse06_eV": 0.17, "layer_ionisation_energy_eV": 6.74, "layer_electron_affinity_eV": 6.63, "layer_magnetic_order": "ferromagnetic", "layer_net_moment_μB_per_formula_unit": 4.0, "layer_thickness_between_outermost_nuclei_Å": 3.37, "layer_strain_when_freed_percent": {"least": -1.8, "greatest": 0.8}, "layer_spacing_in_the_crystal_Å": 6.02, "shortest_contact_between_layers_Å": 2.99}, "ground_state": {"method": "r²SCAN+U+rVV10", "program": "dft", "energy_above_hull_meV_per_atom": 62, "magnetic_order": "ferromagnetic", "kind_of_order_is_decided_in_this_method": false}, "notes_on_the_results": {"notes": ["The layer's gap comes out indirect, with its valence top at Γ and its conduction bottom at k = (0.5, 0.5), but by under 0.1 eV, too little for the method to settle.", "In HSE06, by the DFT code, at the same positions and without spin–orbit coupling, the layer's gap is 0.17 eV. The crystal's gap in HSE06 is 0.14 eV.", "Its electrons with a Hubbard U keep the orbitals that they fill in the crystal.", "The remaining notes are on the crystal's structure and ground state.", "The crystal's relaxation moved far from the starting structure.", "The magnetic order is undecided, since the lowest states are too close to rank with confidence.", "The crystal comes out as a metal with its U, which suits insulators: a U favours moments, and an order of charges or orbitals that would open a gap can be missed."]}, "run_times": {"this_property": ["r²SCAN+U+rVV10 single point, 17 runs (12 atoms, spin-polarised): from 14 s (20 k-points, cell with vacuum) to 3.3 min (616 k-points) on 16 vCPUs, summing to 36 min.", "r²SCAN+U+rVV10 relaxation in a fixed cell, 5 runs (12 atoms, 56 k-points, spin-polarised, cell with vacuum): from 42 s (4 steps) to 3.1 min (5 steps) on 16 vCPUs, summing to 9.0 min.", "r²SCAN+U+rVV10 single point with band energies, 2 runs (12 atoms, 20 k-points, spin-polarised, cell with vacuum): 1.9 min (bands at 83 k-points) and 2.7 min (bands at 65 k-points) on 16 vCPUs (Intel Xeon).", "HSE06 single point with band energies, 6 runs (12 atoms, spin-polarised): from 29 s (6 k-points, bands at 6 k-points, cell with vacuum) to 75 s (6 k-points, bands at 20 k-points, cell with vacuum) on 32 vCPUs, summing to 4.8 min.", "PBEsol+U single point, 4 runs (12 atoms, spin-polarised): from 12 s (8 k-points) to 23 s (4 k-points, cell with vacuum) on 4 vCPUs (Intel Xeon), summing to 69 s.", "PBEsol+U search for the lowest filling of the orbitals, 2 runs (12 atoms, spin-polarised, light settings): 18 s (8 k-points) and 22 s (4 k-points, cell with vacuum) on 4 vCPUs (Intel Xeon).", "Together these used 16 vCPU-hours."]}}